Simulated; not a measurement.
{"formula": "BeH2", "space_group": "Ibam", "property": "a structure, formation energy and energy above competing phases from up to four learned potentials", "method": {"name": "a look by learned potentials, starting from the crystal as relaxed in r²SCAN", "program": "UPET 0.3.1; MACE 0.3.16; ASE 3.30", "run_in": "the learned potential PET-MAD", "as_run": ["Learned potentials relaxed the crystal again, with its symmetry kept, so the structure and all values here come from their relaxations and not from DFT's. They give no moments and no gap. This is PET-MAD's structure."], "in_general": "Up to four learned potentials, and not DFT, relax the crystal, its elements and its likeliest competing phases: PET-MAD 1.6 and PET-OMATPES, which learned r²SCAN, and PET-OMat and MACE-MPA-0, which learned PBE. The first that suits it gives the values. None has dispersion or tells magnetic orders apart. For nine in ten dense, nonmagnetic crystals, volume was within 1% of r²SCAN's, and energy above competing phases within 25 meV per atom. ASE relaxes each structure, and our own scripts compare their energies. A gas is taken as a solid, with a fixed correction to r²SCAN's gas in the potentials that learned that functional."}, "notes": ["potential | learned from | space group | volume (Å³ per atom) | formation energy (eV per atom) | height above the lowest mixture (meV per atom) | height above the formula's lowest other listed structure (meV per atom)", "Fixed settings of the potentials' relaxations of a crystal and its competing phases, unless a run says otherwise: BFGS moves the atoms and the cell together, in steps of up to 0.15 Å, until the forces are under 0.003 eV/Å or ten energies in a row lie within 0.04 meV per atom. It stops after 300 steps, or fewer in a cell of over 20 atoms, and has then settled only if its energy moved by under 2 meV per atom in the last fifth of those steps."], "structure": {"cell": {"a": 4.102, "b": 8.953, "c": 7.635}, "sites": [["Be", "4a", 0, 0, 0.25], ["Be", "8j", 0.1225, 0.1681, 0], ["H", "8j", 0.2228, 0.8109, 0], ["H", "16k", 0.2252, 0.0883, 0.1518]], "relaxed_in": "r²SCAN", "starting_structure": "a measured one from the Crystallography Open Database"}, "values": {"volume_in_a_learned_potential_at_its_own_relaxed_structure_in_Å³_per_atom": 7.81, "formation_energy_in_a_learned_potential_at_its_own_relaxed_structures_in_eV_per_atom": -0.091, "energy_above_competing_phases_in_a_learned_potential_at_its_own_relaxed_structures_in_meV_per_atom": -91}, "notes_on_the_results": {"notes": ["Learned potentials relaxed the crystal again, with its symmetry kept, so the structure and all values here come from their relaxations and not from DFT's. They give no moments and no gap. This is PET-MAD's structure.", "Relaxed BeH₂: space group Ibam, 18 atoms in the primitive cell, 7.81 Å³ per atom, 0.78 g/cm³", "{\"group\": \"Ibam\", \"cell\": {\"a\": 4.078, \"b\": 9.02, \"c\": 7.639}, \"sites\": [[\"Be\", \"4a\", 0, 0, 0.25], [\"Be\", \"8j\", 0.1243, 0.1676, 0], [\"H\", \"8j\", 0.2233, 0.8098, 0], [\"H\", \"16k\", 0.2252, 0.0878, 0.1515]]}", "Neighbours: Be1 has 4 H at 1.43 Å [BeH₄ tetrahedron, angles 100 to 116°]. Be2 has 4 H (2 at 1.42 and 2 at 1.43 Å) [BeH₄ tetrahedron]. H1 has 2 Be at 1.43 Å (124° apart). H2 has 2 Be at 1.42 and 1.43 Å (122° apart). The shortest Be–Be distance is 2.49 Å.", "PET-MAD | r²SCAN | Ibam | 7.81 | −0.091 | −91 | −17", "PET-OMATPES | r²SCAN | Ibam | 7.89 | −0.098 | −98 | −16", "PET-OMat | PBE | Ibam | 7.76 | −0.055 | −55 | −13", "MACE-MPA-0 | PBE | Ibam | 7.84 | −0.052 | −52 | −31", "Each potential's energies are on its own scale. It relaxed the elements too, and the listed phase that was likeliest to compete: one other structure of this formula. In PET-MAD the energy above these competing phases is −91 meV per atom, which is the height above the mixture.", "In each potential, the lowest mixture is 67% elemental H (based on a solid in space group Cmce) and 33% elemental Be (space group P6_3/mmc), by atoms. In each potential, the formula's lowest other listed structure is BeH₂ (structure by analogy, space group Pbcm).", "Relaxing the crystal took 17 steps in PET-MAD, 18 steps in PET-OMATPES (from PET-MAD's result), 16 steps in PET-OMat and 14 steps in MACE-MPA-0."]}, "run_times": {"this_calculation": ["The learned potentials MACE-MPA-0, PET-MAD, PET-OMat and PET-OMATPES, relaxation in each, 6 runs: from 20 s (4 atoms) to 41 s (12 atoms) on 4 vCPUs, summing to 3.2 min."]}}